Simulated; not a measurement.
{"formula": "Mg2FeO4", "space_group": "Cmmm", "property": "lattice thermal conductivity", "of": {"temperature_K": 600}, "method": {"name": "the phonons' Boltzmann equation with three-phonon, four-phonon and isotope scattering but none by spins, and wave-like tunnelling between branches, on forces from r²SCAN+U", "program": "The DFT code, phono3py 4.13 and FourPhonon 1.3, with our own scripts for the force constants", "known_error": "In our test of r²SCAN near 300 K on 44 crystals that are bonded in three dimensions, it lay typically 13% above single crystals' measured values and 50% above polycrystals', and one in ten was off by a factor of 2. None of those was a metal or a magnet, or held hydrogen."}, "notes": ["The conductivity is a mean over directions, for the perfect lattice as it is at 0 K, whether or not that survives to this temperature.", "The force constants were fitted to the forces in 72 randomly displaced supercells, with Born charges found by perturbation theory with PBEsol+U, on the crystal as relaxed in that, with a U of 3.5 eV on Fe.", "The forces are those of the antiferromagnetic state that was calculated, at 0 K. Heat that the spins carry is left out, and so is their scattering of phonons. That scattering would lower the lattice's part, above all where the spins are disordered. In our test at 300 K, MnF₂, MnO and MnTe, and NiO and Fe₂O₃ with a U, came out at 0.7 to 1.4 times their measured conductivities, but Cr₂O₃ at 3.4 times.", "The strongest bonds set the cubic forces' share, which says little of a loosely held atom.", "The carriers' medians are weighted by the heat that each mode carries, and that of the free path needn't be the product of the other two. These medians follow whichever modes still carry the heat, so more scattering can raise them.", "The carriers' speed along a direction is only its part that way, and the figures that name no direction are of the mean.", "Branches are counted from the lowest at each wavevector.", "The phonons' mesh has 1,530 wavevectors, and a listed mode's share of the heat is that of all its equivalent wavevectors together. The modes nearest Γ also stand for the longer waves that the mesh misses, so their shares, and those of the lowest frequencies, depend on the mesh.", "Tunnelling between branches is in the conductivity, and is left out of the shares of the heat and of the medians.", "The crystal is taken as perfectly ordered, and any mixing of its elements on one kind of site, as in a solid solution, would usually lower the conductivity, and greatly if their masses differ widely.", "An element's sites are numbered in the order in which the structure lists them.", "The heat capacity and the diffusivity too are the vibrations' alone.", "Wavevectors q are in the reciprocal axes of the conventional cell. After ≡ comes the shortest equivalent one.", "The remaining notes are on the crystal's structure and ground state.", "In our tests on oxides, the gap in r²SCAN with a U missed measured ones by 0.5 eV on average, and was about as often too wide as too narrow.", "r²SCAN+U can choose the wrong magnetic order, or give one to a crystal that really has none."], "structure": {"cell": {"a": 5.966, "b": 8.188, "c": 2.919}, "sites": [["Mg", "4e", 0.25, 0.25, 0], ["Fe", "2c", 0.5, 0, 0.5], ["O", "4g", 0.2914, 0, 0], ["O", "4j", 0, 0.2725, 0.5]], "relaxed_in": "r²SCAN+U (U = 2.5 eV on Fe)", "starting_structure": "a calculated one from the Alexandria database"}, "values": {"conductivity_W_per_m_K": 11, "conductivity_by_axis_W_per_m_K": {"a": 7.2, "b": 6.9, "c": 18}, "isotopically_pure_conductivity_W_per_m_K": 11, "conductivity_in_100_nm_grains_W_per_m_K": 8.8, "conductivity_by_axis_within_one_100_nm_grain_W_per_m_K": {"a": 5.4, "b": 5.4, "c": 16}, "frequency_below_which_heat_is_carried_in_100_nm_grains_cm-1": {"50%": 198, "90%": 461}, "percent_of_heat_by_the_lowest_three_branches_in_100_nm_grains": 61, "lattice_thermal_diffusivity_mm2_per_s": 2.9, "isochoric_heat_capacity_MJ_per_m3_K": 3.71, "heat_carriers": {"median_free_path_nm": 9.9, "median_speed_km_per_s": 4.4, "median_lifetime_ps": 2.0, "percent_of_heat_capacity_that_carries_half_the_heat": 3.1}, "heat_carriers_along_the_best_direction": {"median_speed_km_per_s": 3.9, "median_lifetime_ps": 1.8, "percent_of_heat_capacity_that_carries_half_the_heat": 2.9}, "heat_carriers_along_the_worst_direction": {"median_speed_km_per_s": 3.3, "median_lifetime_ps": 2.8, "percent_of_heat_capacity_that_carries_half_the_heat": 0.62}, "frequency_below_which_heat_is_carried_cm-1": {"50%": 166, "90%": 404}, "percent_of_heat_by_frequency_cm-1": {"0 to 100": 30, "100 to 200": 28, "200 to 300": 22, "300 to 400": 9, "400 to 500": 4, "500 to 600": 4, "over 600": 2}, "percent_of_heat_by_branch": {"1": 16, "2": 28, "3": 22, "4": 9, "5": 6, "6": 3, "7 to 21": 16}, "modes_that_carry_the_most_heat": [{"branch": 3, "at": "q = (0, 0, 1/17)", "equivalent_wavevectors": 2, "frequency_cm-1": 64, "speed_km_per_s": 9.4, "lifetime_ps": 20, "percent_of_heat": 2.2}, {"branch": 2, "at": "q = (1/9, 0, 0)", "equivalent_wavevectors": 2, "frequency_cm-1": 31, "speed_km_per_s": 4.9, "lifetime_ps": 73, "percent_of_heat": 2.0}, {"branch": 3, "at": "q = (1/9, 0, 0)", "equivalent_wavevectors": 2, "frequency_cm-1": 46, "speed_km_per_s": 7.2, "lifetime_ps": 28, "percent_of_heat": 1.7}, {"branch": 2, "at": "q = (0, 0, 1/17)", "equivalent_wavevectors": 2, "frequency_cm-1": 34, "speed_km_per_s": 5.0, "lifetime_ps": 50, "percent_of_heat": 1.6}, {"branch": 3, "at": "q = (0, 1/5, 1/17)", "equivalent_wavevectors": 4, "frequency_cm-1": 88, "speed_km_per_s": 8.3, "lifetime_ps": 8.6, "percent_of_heat": 1.5}, {"branch": 2, "at": "q = (1/9, 1/5, 1/17)", "equivalent_wavevectors": 8, "frequency_cm-1": 67, "speed_km_per_s": 5.4, "lifetime_ps": 11, "percent_of_heat": 1.4}, {"branch": 1, "at": "q = (1/9, 0, 1/17)", "equivalent_wavevectors": 4, "frequency_cm-1": 45, "speed_km_per_s": 4.9, "lifetime_ps": 26, "percent_of_heat": 1.3}, {"branch": 3, "at": "q = (1/9, 1/5, 1/17)", "equivalent_wavevectors": 8, "frequency_cm-1": 97, "speed_km_per_s": 7.6, "lifetime_ps": 4.9, "percent_of_heat": 1.2}], "heat_capacity_weighted_anharmonic_linewidth_percent_of_frequency": 2.1, "cubic_forces_at_classical_thermal_displacements_percent_of_harmonic": 19, "four_phonon_percent_of_heat_carrying_phonons_scattering": 9, "tunnelling_percent_of_conductivity": 5}, "ground_state": {"method": "r²SCAN+U", "program": "dft", "energy_above_hull_meV_per_atom": 65, "magnetic_order": "antiferromagnetic"}, "notes_on_the_results": {"notes": ["The conductivity would be 12% higher without four-phonon scattering, and unchanged in the relaxation-time approximation.", "Our own correction for the longest sound waves, which phono3py's mesh samples poorly, gives 8% of the conductivity.", "The grains' walls are taken to scatter every phonon. The conductivity in grains includes 0.49 W/(m K) of tunnelling, which was calculated again with the walls' scattering added to the modes' widths. The values by axis within one grain include tunnelling.", "Tunnelling isn't calculated again for the mean values without four-phonon scattering and with one isotope of each element, but is held at 0.49 W/(m K).", "By the fitted force constants, the lowest optical mode at Γ is 195 cm⁻¹, with 68% of its kinetic energy on Mg and 23% on Fe; and the lowest mode of the waves that double the cell, at the zone-boundary point q = (1, 0, 0) ≡ (0, 1, 0), is 84 cm⁻¹, with 71% of its kinetic energy on Mg and 29% on O (22% on O2). A mode can be low because its atoms are heavy, so these shares needn't show which atom is held most loosely.", "A separate calculation of its harmonic spectrum, by frozen waves, found no imaginary mode at its own wavevectors."]}, "run_times": {"this_property": ["Drawing of randomly displaced supercells: 2 s on 4 vCPUs (Intel Xeon).", "r²SCAN+U single point, 76 runs (spin-polarised): from 63 s (42 atoms, 12 k-points) to 9.5 min (56 atoms, 18 k-points) on 4 vCPUs, summing to 4.4 h.", "PBEsol+U single point, 5 runs (14 atoms, spin-polarised): from 4 s (60 k-points) to 13 s (300 k-points) on 4 vCPUs, summing to 33 s.", "PBEsol+U search for the lowest filling of the orbitals, 2 runs (14 atoms, 3×3×3 k-mesh, spin-polarised, light settings): 4 to 11 s each on 4 vCPUs (Intel Xeon).", "PBEsol+U relaxation (14 atoms, 60 k-points, spin-polarised, 5 steps): 10 s on 4 vCPUs (AMD EPYC 9R45).", "PBEsol+U single point with band energies, 3 runs (14 atoms, 300 k-points, spin-polarised): from 17 s (bands at 6 k-points) to 29 s (bands at 77 k-points) on 4 vCPUs (Intel Xeon), summing to 68 s.", "PBEsol+U DFPT permittivity and Born charges with their ground state (14 atoms, 128 k-points, further k-points of its own for the field's response, spin-polarised): 2.1 min on 4 vCPUs (Intel Xeon 6975P-C).", "phono3py and FourPhonon, phonon Boltzmann transport with three-phonon scattering and randomly sampled four-phonon processes, after a fit of force constants to given forces (7 atoms, 1,530 three-phonon q-points): 5.3 min on 16 vCPUs (AMD EPYC).", "Together these used 19 vCPU-hours."]}}